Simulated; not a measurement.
{"series": "Core levels of the products of the adsorption of the methylaluminium chlorides on bare NiSi(010), in the setting Pnma, whose b is the shortest axis", "what_changes": "the number of Cl", "about": "These values are gathered from the members' own records, and the series may have further members that aren't given here. A pair of members is compared in the methods that have both. The methods disagree on it if two put it in opposite orders, each by more than any stated margin, and it's otherwise too close to tell if one is within that margin. Signs are counted likewise. A percentage is null where the mean size is within the margin. Agreement between methods doesn't show that they're right.", "quantities": [{"quantity": "Al 2p3/2 binding energy from the Fermi level, in eV", "methods_and_checks": ["Plane-wave PAW DFT in VASP 6.6.1, as the difference of total energies with and without a core hole, corrected on a surface for the hole's periodic images. Each functional takes the same structure, which r²SCAN+rVV10 in our DFT code relaxed, mostly from a learned potential's proposal. Each element's binding energies are tied to one measured line, so the functionals' agreement on their size shows little, and it's their changes between members that test them. The runs have a frozen core, and on our test molecules r²SCAN's 2p shifts of Al, Si, P and S were on average 6 to 7% larger than all-electron PySCF's, by up to 0.6 eV, and some metals' were off by as large a share or more. A small shift whose initial- and final-state parts nearly cancel can be off by a larger one. A member with unlike atoms of an element gives the sort that its note names. Unless the quantity names an element, that atom can be of another element from one member to the next, as the one that binds comes first. Outside metals each face has its own zero, its vacuum level, so a change of binding energy between faces includes that of their potentials, and spectra wouldn't show it as it stands. Members can differ in their site and coverage, and their own records have the known errors."], "members": [{"member": "AlMe3", "note": "2p3/2 of Al in C2H6Al, bonded to H and 2 C, and to 2 Ni of the surface; its sort is unchecked against measurements", "r²SCAN": 72.35, "RPBE": 72.39, "PBEsol": 72.36}, {"member": "AlMe2Cl", "note": "2p3/2 of Al in CH3AlCl, bonded to C and Cl, and to Ni and Si of the surface; its sort is unchecked against measurements", "r²SCAN": 72.84, "RPBE": 72.87, "PBEsol": 72.86}, {"member": "AlMeCl2", "note": "2p3/2 of Al in AlCl2, bonded to 2 Cl, and to 2 Si of the surface; its sort is unchecked against measurements", "r²SCAN": 73.07, "RPBE": 73.08, "PBEsol": 73.05}], "agreement": {"margin": 0.1, "all methods": {"on_each_member's_sign": {"agree": 3, "disagree": 0}, "on_each_pair's_order": {"agree": 3, "disagree": 0}}, "RPBE against r²SCAN": {"on_each_member's_sign": {"agree": 3, "disagree": 0}, "on_each_pair's_order": {"agree": 3, "disagree": 0}, "mean_difference": 0.0267, "mean_absolute_difference_as_percent_of_the_mean_size": 0.0, "mean_absolute_difference_in_changes_between_members_as_percent_of_their_mean_size": 4.2}, "PBEsol against r²SCAN": {"on_each_member's_sign": {"agree": 3, "disagree": 0}, "on_each_pair's_order": {"agree": 3, "disagree": 0}, "mean_difference": 0.00333, "mean_absolute_difference_as_percent_of_the_mean_size": 0.0, "mean_absolute_difference_in_changes_between_members_as_percent_of_their_mean_size": 5.6}}}, {"quantity": "shift of the named atom's line from the free molecule's, in eV", "methods_and_checks": ["Plane-wave PAW DFT in VASP 6.6.1, as the difference of total energies with and without a core hole, corrected on a surface for the hole's periodic images. Each functional takes the same structure, which r²SCAN+rVV10 in our DFT code relaxed, mostly from a learned potential's proposal. Each element's binding energies are tied to one measured line, so the functionals' agreement on their size shows little, and it's their changes between members that test them. The runs have a frozen core, and on our test molecules r²SCAN's 2p shifts of Al, Si, P and S were on average 6 to 7% larger than all-electron PySCF's, by up to 0.6 eV, and some metals' were off by as large a share or more. A small shift whose initial- and final-state parts nearly cancel can be off by a larger one. A member with unlike atoms of an element gives the sort that its note names. Unless the quantity names an element, that atom can be of another element from one member to the next, as the one that binds comes first. Outside metals each face has its own zero, its vacuum level, so a change of binding energy between faces includes that of their potentials, and spectra wouldn't show it as it stands. Members can differ in their site and coverage, and their own records have the known errors."], "members": [{"member": "AlMe3", "note": "2p3/2 of Al in C2H6Al, bonded to H and 2 C, and to 2 Ni of the surface; counted from free AlMe3's Al bonded to 3 C; its sort is unchecked against measurements", "r²SCAN": -2.28, "RPBE": -2.36, "PBEsol": -2.22}, {"member": "AlMe2Cl", "note": "2p3/2 of Al in CH3AlCl, bonded to C and Cl, and to Ni and Si of the surface; counted from free AlMe2Cl's Al bonded to 2 C and Cl; its sort is unchecked against measurements", "r²SCAN": -2.89, "RPBE": -2.93, "PBEsol": -2.77}, {"member": "AlMeCl2", "note": "2p3/2 of Al in AlCl2, bonded to 2 Cl, and to 2 Si of the surface; counted from free AlMeCl2's Al bonded to C and 2 Cl; its sort is unchecked against measurements", "r²SCAN": -3.75, "RPBE": -3.74, "PBEsol": -3.6}], "agreement": {"margin": 0.1, "all methods": {"on_each_member's_sign": {"agree": 3, "disagree": 0}, "on_each_pair's_order": {"agree": 3, "disagree": 0}}, "RPBE against r²SCAN": {"on_each_member's_sign": {"agree": 3, "disagree": 0}, "on_each_pair's_order": {"agree": 3, "disagree": 0}, "mean_difference": -0.0367, "mean_absolute_difference_as_percent_of_the_mean_size": 1.5, "mean_absolute_difference_in_changes_between_members_as_percent_of_their_mean_size": 6.1}, "PBEsol against r²SCAN": {"on_each_member's_sign": {"agree": 3, "disagree": 0}, "on_each_pair's_order": {"agree": 3, "disagree": 0}, "mean_difference": 0.11, "mean_absolute_difference_as_percent_of_the_mean_size": 3.7, "mean_absolute_difference_in_changes_between_members_as_percent_of_their_mean_size": 6.1}}}, {"quantity": "C 1s binding energy from the Fermi level, in eV", "methods_and_checks": ["Plane-wave PAW DFT in VASP 6.6.1, as the difference of total energies with and without a core hole, corrected on a surface for the hole's periodic images. Each functional takes the same structure, which r²SCAN+rVV10 in our DFT code relaxed, mostly from a learned potential's proposal. Each element's binding energies are tied to one measured line, so the functionals' agreement on their size shows little, and it's their changes between members that test them. The runs have a frozen core, and on our test molecules r²SCAN's 2p shifts of Al, Si, P and S were on average 6 to 7% larger than all-electron PySCF's, by up to 0.6 eV, and some metals' were off by as large a share or more. A small shift whose initial- and final-state parts nearly cancel can be off by a larger one. A member with unlike atoms of an element gives the sort that its note names. Unless the quantity names an element, that atom can be of another element from one member to the next, as the one that binds comes first. Outside metals each face has its own zero, its vacuum level, so a change of binding energy between faces includes that of their potentials, and spectra wouldn't show it as it stands. Members can differ in their site and coverage, and their own records have the known errors."], "members": [{"member": "AlMe3", "note": "1s of C in C2H6Al, bonded to 2 H and Al, and to Si of the surface; its sort is unchecked against measurements", "r²SCAN": 282.37, "RPBE": 282.47, "PBEsol": 282.58}, {"member": "AlMe2Cl", "note": "1s of C in CH3, bonded to 3 H, and to Si of the surface; its sort is unchecked against measurements", "r²SCAN": 283.51, "RPBE": 283.58, "PBEsol": 283.58}, {"member": "AlMeCl2", "note": "1s of C in CH3, bonded to 3 H, and to Si of the surface; its sort is unchecked against measurements", "r²SCAN": 283.2, "RPBE": 283.27, "PBEsol": 283.28}], "agreement": {"margin": 0.1, "all methods": {"on_each_member's_sign": {"agree": 3, "disagree": 0}, "on_each_pair's_order": {"agree": 3, "disagree": 0}}, "RPBE against r²SCAN": {"on_each_member's_sign": {"agree": 3, "disagree": 0}, "on_each_pair's_order": {"agree": 3, "disagree": 0}, "mean_difference": 0.08, "mean_absolute_difference_as_percent_of_the_mean_size": 0.0, "mean_absolute_difference_in_changes_between_members_as_percent_of_their_mean_size": 2.6}, "PBEsol against r²SCAN": {"on_each_member's_sign": {"agree": 3, "disagree": 0}, "on_each_pair's_order": {"agree": 3, "disagree": 0}, "mean_difference": 0.12, "mean_absolute_difference_as_percent_of_the_mean_size": 0.0, "mean_absolute_difference_in_changes_between_members_as_percent_of_their_mean_size": 12.3}}}, {"quantity": "shift from the substrate's own line, of a surface atom that the species has changed, in eV", "methods_and_checks": ["Plane-wave PAW DFT in VASP 6.6.1, as the difference of total energies with and without a core hole, corrected on a surface for the hole's periodic images. Each functional takes the same structure, which r²SCAN+rVV10 in our DFT code relaxed, mostly from a learned potential's proposal. Each element's binding energies are tied to one measured line, so the functionals' agreement on their size shows little, and it's their changes between members that test them. The runs have a frozen core, and on our test molecules r²SCAN's 2p shifts of Al, Si, P and S were on average 6 to 7% larger than all-electron PySCF's, by up to 0.6 eV, and some metals' were off by as large a share or more. A small shift whose initial- and final-state parts nearly cancel can be off by a larger one. A member with unlike atoms of an element gives the sort that its note names. Unless the quantity names an element, that atom can be of another element from one member to the next, as the one that binds comes first. Outside metals each face has its own zero, its vacuum level, so a change of binding energy between faces includes that of their potentials, and spectra wouldn't show it as it stands. Members can differ in their site and coverage, and their own records have the known errors."], "members": [{"member": "AlMe3", "note": "2p3/2 of surface Ni bonded to H and 4 Si, and to Al of the species; its sort is unchecked against measurements", "r²SCAN": -0.39, "RPBE": -0.39, "PBEsol": -0.39}, {"member": "AlMe2Cl", "note": "2p3/2 of surface Ni bonded to 5 Si, and to Al of the species; its sort is unchecked against measurements", "r²SCAN": -0.44, "RPBE": -0.43, "PBEsol": -0.43}, {"member": "AlMeCl2", "note": "2p3/2 of surface Ni bonded to 4 Si, and to Cl of the species; its sort is unchecked against measurements", "r²SCAN": -0.98, "RPBE": -0.95, "PBEsol": -0.93}], "agreement": {"margin": 0.1, "all methods": {"on_each_member's_sign": {"agree": 3, "disagree": 0}, "on_each_pair's_order": {"agree": 2, "disagree": 0, "too_close_to_tell": 1}}, "RPBE against r²SCAN": {"on_each_member's_sign": {"agree": 3, "disagree": 0}, "on_each_pair's_order": {"agree": 2, "disagree": 0, "too_close_to_tell": 1}, "mean_difference": 0.0133, "mean_absolute_difference_as_percent_of_the_mean_size": 2.2, "mean_absolute_difference_in_changes_between_members_as_percent_of_their_mean_size": 5.1}, "PBEsol against r²SCAN": {"on_each_member's_sign": {"agree": 3, "disagree": 0}, "on_each_pair's_order": {"agree": 2, "disagree": 0, "too_close_to_tell": 1}, "mean_difference": 0.02, "mean_absolute_difference_as_percent_of_the_mean_size": 3.3, "mean_absolute_difference_in_changes_between_members_as_percent_of_their_mean_size": 8.5}}}, {"quantity": "Cl 2p3/2 binding energy from the Fermi level, in eV", "methods_and_checks": ["Plane-wave PAW DFT in VASP 6.6.1, as the difference of total energies with and without a core hole, corrected on a surface for the hole's periodic images. Each functional takes the same structure, which r²SCAN+rVV10 in our DFT code relaxed, mostly from a learned potential's proposal. Each element's binding energies are tied to one measured line, so the functionals' agreement on their size shows little, and it's their changes between members that test them. The runs have a frozen core, and on our test molecules r²SCAN's 2p shifts of Al, Si, P and S were on average 6 to 7% larger than all-electron PySCF's, by up to 0.6 eV, and some metals' were off by as large a share or more. A small shift whose initial- and final-state parts nearly cancel can be off by a larger one. A member with unlike atoms of an element gives the sort that its note names. Unless the quantity names an element, that atom can be of another element from one member to the next, as the one that binds comes first. Outside metals each face has its own zero, its vacuum level, so a change of binding energy between faces includes that of their potentials, and spectra wouldn't show it as it stands. Members can differ in their site and coverage, and their own records have the known errors."], "members": [{"member": "AlMe2Cl", "note": "2p3/2 of Cl in CH3AlCl, bonded to Al, and to Ni of the surface; its sort is unchecked against measurements", "r²SCAN": 198.84, "RPBE": 198.86, "PBEsol": 198.88}, {"member": "AlMeCl2", "note": "2p3/2 of Cl in AlCl2, bonded to Al, and to Ni of the surface; its sort is unchecked against measurements", "r²SCAN": 198.54, "RPBE": 198.57, "PBEsol": 198.6}], "agreement": {"margin": 0.1, "all methods": {"on_each_member's_sign": {"agree": 2, "disagree": 0}, "on_each_pair's_order": {"agree": 1, "disagree": 0}}, "RPBE against r²SCAN": {"on_each_member's_sign": {"agree": 2, "disagree": 0}, "on_each_pair's_order": {"agree": 1, "disagree": 0}, "mean_difference": 0.025, "mean_absolute_difference_as_percent_of_the_mean_size": 0.0, "mean_absolute_difference_in_changes_between_members_as_percent_of_their_mean_size": 3.3}, "PBEsol against r²SCAN": {"on_each_member's_sign": {"agree": 2, "disagree": 0}, "on_each_pair's_order": {"agree": 1, "disagree": 0}, "mean_difference": 0.05, "mean_absolute_difference_as_percent_of_the_mean_size": 0.0, "mean_absolute_difference_in_changes_between_members_as_percent_of_their_mean_size": 6.7}}}]}